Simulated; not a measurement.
{"material": "amorphous BeO on monolayer MoTe₂", "family": "amorphous insulators on monolayer channels", "design": {"channel": "MoTe2", "host": "Be", "guest": null, "share": 0.2, "nitrogen": 0}, "what": "one periodic stack of amorphous BeO and monolayer MoTe₂, with two interfaces", "formula": "Be104Mo12H8O108Te24", "method": "A stack is periodic, with one perfect trigonal prismatic sheet of 12 formula units between the two faces of a film of the insulator. The film was melted and quenched alone by the learned potential PET-MAD, with every mass set to 25 u, and four hydrogens on each face, which extra anions balance (two H₂O in an oxide). Restraints kept it within 21 Å, the anions apart, and each hydrogen on an anion near its face. That potential, with D3's dispersion, laid the sheet on the film and set the stack's height. Then r²SCAN+rVV10 relaxed its atoms for up to about eight steps at Γ, and r²SCAN at one other k-point lined up the sheet and the film's middle by the potentials at their atoms. The insulator's edges are medians over 6 cells of the glass alone, which PET-MAD quenched and r²SCAN relaxed. They are from PBE0 with 1/ε∞ of exact exchange, in one snapshot of PET-MAD's zero-point and 300 K vibrations. The sheet is cut from the 2H crystal, as r²SCAN+rVV10 relaxes that. Its edges are the free sheet's in HSE06, each moved as spin–orbit coupling moves r²SCAN's. The code is our DFT code, but for the crystal, the spin–orbit shifts and the glass's ε∞, which are VASP's.", "check_against_measurements": {"summary": "This method failed its check, against 20 barriers for holes by photoemission on MoS₂ and WS₂ of one or more layers. A change of insulator was 1.31 eV off (root mean square), where 0.5 was allowed and predicting no change gives 1.28. The values were 1.0 eV off, and the worst, one each of TiO₂ and ZnO, 2.5 eV. Three changes of channel on silica were 0.95 eV off, against 0.57. Six conduction edges by internal photoemission were from 0.4 eV too low to 1.4 eV too high. These figures are from before hydrogen was tethered to the anions in the melt. The channel's gap, which the barrier for electrons subtracts, is unchecked, as are the density, the permittivity and the bonds.", "properties": {}}, "caveats": ["The barriers rest on the dipoles of the film's faces, which the potential and the assumed amount of hydrogen set, and the standard errors leave that out. The potential feels no long-range field, and nothing keeps a film unpolarised. So a stack's barriers are for the film's middle, between faces whose own can differ by 2 eV. An insulator that is grown on a sheet may meet it quite differently, and its screening of the sheet's gap isn't included.", "A stack has a gap if r²SCAN gives it over 0.3 eV at its one k-point. The others are averaged in, and the mean is unsound if they are the majority.", "By our own rule, a cell is partly crystallised if its cations' strongest Bragg peak is over half a perfect crystal's. Glassy ones have 0.15 to 0.4 of it, and some lie between.", "The hybrid's gaps of these glasses can miss those of real films by about 2 eV either way. Silica's is 9.9 eV against a measured 8.9 (Afanas'ev and Stesmans, 2000).", "The quick quench leaves defects in some films, such as molecules of water, or silicon with under four anions."], "this_stack": {"electron_barrier_ev": 3.851, "hole_barrier_ev": 3.111, "r2scan_gap_at_one_k_point_ev": 1.519}, "mean_of_all_stacks": {"electron_barrier_ev": 3.506, "hole_barrier_ev": 3.456, "percent_with_a_gap": 100.0}, "partly_crystallised": false, "strongest_bragg_peak_of_the_cations": 0.139, "closest_pair_across_without_hydrogen": {"atoms": "Te–O", "angstrom": 3.04}, "hydrogens_on_no_anion": 0, "oxygens_with_two_or_more_hydrogens": 0, "quench_ps": 15.6, "structure_from_learned_potential": {"lattice_angstrom": [[12.271, 0.0, 0.0], [-6.135, 10.627, 0.0], [0.0, 0.0, 25.086]], "sites_fractional": [["Mo", 0.1538, 0.6542, 0.0621], ["Te", 0.8212, 0.3199, 0.9906], ["Te", 0.8196, 0.3213, 0.1336], ["Mo", 0.3222, 0.9875, 0.0618], ["Te", 0.9873, 0.6521, 0.989], ["Te", 0.9864, 0.6543, 0.1328], ["Mo", 0.1536, 0.1543, 0.0613], ["Te", 0.82, 0.8209, 0.9887], ["Te", 0.8186, 0.817, 0.1297], ["Mo", 0.3201, 0.4877, 0.0622], ["Te", 0.9865, 0.1563, 0.9908], ["Te", 0.9872, 0.1525, 0.1335], ["Mo", 0.4878, 0.8207, 0.0619], ["Te", 0.1529, 0.4863, 0.991], ["Te", 0.154, 0.4885, 0.1346], ["Mo", 0.4873, 0.3203, 0.0615], ["Te", 0.1554, 0.9872, 0.9901], ["Te", 0.1528, 0.9857, 0.1313], ["Mo", 0.6519, 0.6521, 0.0598], ["Te", 0.3214, 0.3217, 0.9901], ["Te", 0.3203, 0.3203, 0.133], ["Mo", 0.8207, 0.9876, 0.0609], ["Te", 0.4852, 0.6535, 0.9896], ["Te", 0.4884, 0.6541, 0.1332], ["Mo", 0.6539, 0.1541, 0.0619], ["Te", 0.321, 0.8199, 0.9905], ["Te", 0.3211, 0.8205, 0.1335], ["Mo", 0.8203, 0.4874, 0.0613], ["Te", 0.4881, 0.1544, 0.9899], ["Te", 0.4875, 0.1544, 0.1332], ["Mo", 0.9868, 0.8192, 0.06], ["Te", 0.6535, 0.4855, 0.9891], ["Te", 0.6535, 0.4879, 0.1326], ["Mo", 0.9871, 0.3212, 0.0631], ["Te", 0.6535, 0.9876, 0.9899], ["Te", 0.6549, 0.9873, 0.1331], ["O", 0.5082, 0.3581, 0.376], ["O", 0.3227, 0.2172, 0.4548], ["Be", 0.1743, 0.3722, 0.7918], ["Be", 0.9843, 0.7841, 0.5361], ["O", 0.1653, 0.7505, 0.2753], ["Be", 0.1849, 0.867, 0.5613], ["Be", 0.3608, 0.8092, 0.565], ["Be", 0.2023, 0.7461, 0.4819], ["O", 0.1863, 0.9796, 0.8423], ["Be", 0.363, 0.4206, 0.6609], ["Be", 0.7634, 0.3709, 0.609], ["O", 0.0051, 0.3634, 0.3979], ["Be", 0.7479, 0.5776, 0.3027], ["O", 0.214, 0.7987, 0.4256], ["O", 0.6844, 0.6868, 0.4693], ["O", 0.1223, 0.6105, 0.8368], ["Be", 0.304, 0.1954, 0.6086], ["Be", 0.5768, 0.3154, 0.3391], ["O", 0.2976, 0.014, 0.3074], ["Be", 0.7119, 0.4763, 0.6654], ["O", 0.6691, 0.457, 0.7276], ["O", 0.4653, 0.7679, 0.7091], ["Be", 0.2057, 0.839, 0.7226], ["Be", 0.2983, 0.4988, 0.3182], ["Be", 0.7174, 0.3755, 0.4842], ["O", 0.8706, 0.7008, 0.4032], ["Be", 0.2824, 0.3061, 0.7284], ["O", 0.2307, 0.7297, 0.7048], ["O", 0.8521, 0.4948, 0.6509], ["O", 0.4444, 0.4579, 0.4411], ["O", 0.0348, 0.326, 0.5003], ["O", 0.7157, 0.7181, 0.5764], ["O", 0.7741, 0.3123, 0.7236], ["O", 0.3588, 0.8444, 0.3322], ["O", 0.1226, 0.0493, 0.2623], ["O", 0.2117, 0.1609, 0.3551], ["Be", 0.4061, 0.2214, 0.7017], ["O", 0.7719, 0.9142, 0.333], ["O", 0.5206, 0.4847, 0.5476], ["Be", 0.9193, 0.7444, 0.348], ["O", 0.1575, 0.1177, 0.6346], ["O", 0.6203, 0.9963, 0.3576], ["Be", 0.6545, 0.1377, 0.3632], ["Be", 0.339, 0.1366, 0.501], ["Be", 0.035, 0.4921, 0.7964], ["Be", 0.7768, 0.9699, 0.6873], ["Be", 0.6838, 0.019, 0.7691], ["Be", 0.8218, 0.7695, 0.4404], ["O", 0.4113, 0.5631, 0.6537], ["O", 0.4083, 0.0659, 0.5019], ["Be", 0.7937, 0.8186, 0.3024], ["Be", 0.7642, 0.7436, 0.5202], ["O", 0.4206, 0.9577, 0.6791], ["Be", 0.0572, 0.9764, 0.8532], ["O", 0.0431, 0.5141, 0.3126], ["Be", 0.3097, 0.5851, 0.6238], ["Be", 0.8785, 0.7383, 0.8043], ["Be", 0.1503, 0.3719, 0.5496], ["O", 0.7799, 0.8414, 0.6711], ["Be", 0.2718, 0.8769, 0.302], ["O", 0.7148, 0.9232, 0.7446], ["Be", 0.9847, 0.6463, 0.763], ["Be", 0.5057, 0.7858, 0.4642], ["Be", 0.9049, 0.4295, 0.6968], ["O", 0.1041, 0.1176, 0.8878], ["O", 0.4475, 0.8362, 0.4252], ["Be", 0.1343, 0.2433, 0.3604], ["O", 0.6497, 0.9051, 0.4656], ["Be", 0.2181, 0.0802, 0.3109], ["Be", 0.5367, 0.59, 0.4769], ["O", 0.6348, 0.3241, 0.6479], ["Be", 0.4539, 0.0168, 0.5519], ["O", 0.3354, 0.7313, 0.6191], ["O", 0.922, 0.7485, 0.6582], ["Be", 0.2237, 0.9293, 0.4257], ["Be", 0.7777, 0.3053, 0.7881], ["Be", 0.5795, 0.5172, 0.7081], ["O", 0.7176, 0.4107, 0.5551], ["Be", 0.8483, 0.5282, 0.5308], ["Be", 0.6126, 0.5825, 0.5901], ["O", 0.6602, 0.5662, 0.6466], ["O", 0.91, 0.8274, 0.5001], ["O", 0.5611, 0.1302, 0.5847], ["O", 0.5357, 0.9745, 0.7738], ["Be", 0.3301, 0.9845, 0.6444], ["O", 0.3689, 0.0188, 0.4039], ["O", 0.7942, 0.159, 0.7785], ["Be", 0.1038, 0.3832, 0.6624], ["O", 0.9064, 0.6516, 0.5653], ["O", 0.0147, 0.9758, 0.7115], ["Be", 0.0697, 0.414, 0.3413], ["Be", 0.6428, 0.8995, 0.3313], ["O", 0.0485, 0.2687, 0.8181], ["Be", 0.3835, 0.8103, 0.6759], ["Be", 0.6434, 0.3054, 0.7108], ["Be", 0.4015, 0.9093, 0.8115], ["Be", 0.0395, 0.6409, 0.5571], ["O", 0.17, 0.3771, 0.326], ["Be", 0.8477, 0.5701, 0.4205], ["O", 0.2491, 0.1273, 0.5484], ["Be", 0.3319, 0.0599, 0.8442], ["O", 0.3244, 0.3329, 0.6095], ["Be", 0.6224, 0.966, 0.5176], ["Be", 0.8984, 0.1929, 0.3841], ["Be", 0.9052, 0.8418, 0.6964], ["O", 0.4919, 0.9085, 0.5407], ["Be", 0.4023, 0.7494, 0.3154], ["O", 0.315, 0.9409, 0.7704], ["O", 0.1813, 0.312, 0.4211], ["O", 0.9504, 0.8762, 0.3286], ["Be", 0.5316, 0.2463, 0.7958], ["Be", 0.4725, 0.072, 0.4494], ["O", 0.0866, 0.6965, 0.6192], ["Be", 0.9366, 0.3818, 0.5073], ["Be", 0.2499, 0.6409, 0.8092], ["Be", 0.1817, 0.8972, 0.7967], ["O", 0.7966, 0.5217, 0.4742], ["O", 0.4013, 0.1978, 0.8248], ["O", 0.8654, 0.8878, 0.244], ["Be", 0.8986, 0.2379, 0.6336], ["Be", 0.0707, 0.8264, 0.6399], ["O", 0.0787, 0.895, 0.582], ["Be", 0.1321, 0.0359, 0.5844], ["O", 0.078, 0.2989, 0.605], ["O", 0.8424, 0.8043, 0.761], ["Be", 0.4166, 0.0721, 0.3468], ["Be", 0.0, 0.9638, 0.4655], ["Be", 0.53, 0.2026, 0.6231], ["O", 0.8964, 0.635, 0.3071], ["Be", 0.5564, 0.6518, 0.3151], ["O", 0.0414, 0.0997, 0.4992], ["Be", 0.1689, 0.2567, 0.6338], ["Be", 0.5769, 0.9608, 0.4161], ["O", 0.6068, 0.0958, 0.4403], ["Be", 0.769, 0.7288, 0.6341], ["Be", 0.7361, 0.4749, 0.7821], ["O", 0.5359, 0.7677, 0.3122], ["O", 0.2764, 0.7059, 0.5182], ["Be", 0.3605, 0.4227, 0.559], ["Be", 0.1684, 0.6244, 0.2942], ["O", 0.9129, 0.3746, 0.8145], ["O", 0.2034, 0.3369, 0.6881], ["O", 0.9741, 0.5062, 0.5333], ["Be", 0.157, 0.5782, 0.7186], ["O", 0.5091, 0.1907, 0.7352], ["O", 0.7966, 0.2317, 0.3677], ["O", 0.6682, 0.4259, 0.2977], ["O", 0.9454, 0.8192, 0.857], ["O", 0.9628, 0.3336, 0.6854], ["Be", 0.4611, 0.4528, 0.377], ["Be", 0.9208, 0.2561, 0.8081], ["O", 0.8757, 0.9261, 0.4252], ["Be", 0.9023, 0.9852, 0.3641], ["O", 0.8548, 0.1251, 0.4476], ["Be", 0.6976, 0.1627, 0.5745], ["O", 0.555, 0.1798, 0.3397], ["Be", 0.4803, 0.3394, 0.4381], ["O", 0.0849, 0.7866, 0.7645], ["Be", 0.937, 0.5402, 0.3325], ["O", 0.5899, 0.6465, 0.7296], ["O", 0.1379, 0.9867, 0.438], ["Be", 0.3026, 0.2146, 0.7919], ["O", 0.1094, 0.7671, 0.5181], ["O", 0.3159, 0.9241, 0.5842], ["O", 0.1728, 0.5326, 0.6596], ["O", 0.9922, 0.0257, 0.8126], ["Be", 0.1843, 0.1874, 0.5116], ["Be", 0.1924, 0.6732, 0.6442], ["Be", 0.3445, 0.8461, 0.3955], ["Be", 0.4748, 0.823, 0.763], ["O", 0.8194, 0.1084, 0.6708], ["O", 0.9807, 0.1367, 0.36], ["Be", 0.0559, 0.1546, 0.8365], ["O", 0.6935, 0.6688, 0.3054], ["O", 0.4075, 0.9911, 0.8631], ["O", 0.2687, 0.161, 0.731], ["O", 0.1852, 0.5094, 0.7754], ["Be", 0.1536, 0.0459, 0.6927], ["Be", 0.7103, 0.7865, 0.7335], ["Be", 0.9451, 0.9515, 0.7637], ["Be", 0.9888, 0.9465, 0.2762], ["O", 0.8107, 0.3155, 0.4708], ["O", 0.7264, 0.0984, 0.5295], ["O", 0.3901, 0.1545, 0.6414], ["O", 0.8584, 0.6036, 0.7943], ["O", 0.4366, 0.5251, 0.3331], ["O", 0.8126, 0.2745, 0.6009], ["Be", 0.2993, 0.3496, 0.456], ["O", 0.433, 0.3776, 0.7036], ["Be", 0.7883, 0.976, 0.4458], ["O", 0.285, 0.5126, 0.5647], ["Be", 0.9693, 0.172, 0.4879], ["Be", 0.8645, 0.3553, 0.403], ["O", 0.8704, 0.4811, 0.3844], ["Be", 0.8338, 0.2137, 0.7142], ["Be", 0.3366, 0.622, 0.5215], ["Be", 0.4877, 0.6586, 0.6979], ["O", 0.2899, 0.6184, 0.2996], ["O", 0.6727, 0.3377, 0.8095], ["O", 0.5683, 0.3322, 0.4804], ["Be", 0.9279, 0.634, 0.6278], ["O", 0.3733, 0.7658, 0.8087], ["Be", 0.5962, 0.4127, 0.5311], ["Be", 0.2216, 0.1225, 0.4124], ["O", 0.4572, 0.6565, 0.49], ["O", 0.2497, 0.3333, 0.517], ["Be", 0.4525, 0.0247, 0.7341], ["O", 0.0099, 0.5423, 0.738], ["Be", 0.7441, 0.1625, 0.4717], ["O", 0.2679, 0.3211, 0.7904], ["O", 0.189, 0.9258, 0.6752], ["Be", 0.088, 0.35, 0.4392], ["H", 0.1516, 0.0483, 0.2267], ["H", 0.714, 0.3954, 0.2775], ["H", 0.0801, 0.7332, 0.2695], ["H", 0.8376, 0.9419, 0.2291], ["H", 0.9638, 0.7709, 0.8818], ["H", 0.3904, 0.9507, 0.8973], ["H", 0.0994, 0.6417, 0.8671], ["H", 0.1805, 0.1697, 0.9069]]}, "structure_after_r2scan": {"lattice_angstrom": [[12.271, 0.0, 0.0], [-6.135, 10.627, 0.0], [0.0, 0.0, 25.086]], "sites_fractional": [["Mo", 0.0936, 0.5781, 0.0694], ["Te", 0.7604, 0.2455, 0.9982], ["Te", 0.7615, 0.2473, 0.1413], ["Mo", 0.2601, 0.9127, 0.0703], ["Te", 0.9278, 0.579, 0.9973], ["Te", 0.9276, 0.5792, 0.1414], ["Mo", 0.0931, 0.0768, 0.0705], ["Te", 0.7594, 0.7447, 0.9979], ["Te", 0.7572, 0.7409, 0.1397], ["Mo", 0.2598, 0.4157, 0.0703], ["Te", 0.9275, 0.0792, 0.9985], ["Te", 0.9274, 0.0818, 0.14], ["Mo", 0.4297, 0.7469, 0.0697], ["Te", 0.0946, 0.4136, 0.9969], ["Te", 0.0939, 0.4142, 0.1424], ["Mo", 0.4316, 0.2469, 0.0709], ["Te", 0.0943, 0.9127, 0.9981], ["Te", 0.0924, 0.909, 0.142], ["Mo", 0.5905, 0.5749, 0.0687], ["Te", 0.2633, 0.2475, 0.0014], ["Te", 0.2617, 0.2473, 0.1412], ["Mo", 0.7594, 0.9121, 0.0697], ["Te", 0.4258, 0.5794, 0.9974], ["Te", 0.4281, 0.5799, 0.1418], ["Mo", 0.5942, 0.0779, 0.0705], ["Te", 0.2615, 0.7469, 0.9984], ["Te", 0.2616, 0.7454, 0.1409], ["Mo", 0.7603, 0.4136, 0.0693], ["Te", 0.4278, 0.0792, 0.9995], ["Te", 0.4277, 0.0782, 0.1427], ["Mo", 0.9276, 0.7449, 0.0693], ["Te", 0.5936, 0.4106, 0.9969], ["Te", 0.5955, 0.4137, 0.1421], ["Mo", 0.9295, 0.2491, 0.0694], ["Te", 0.5947, 0.9133, 0.9977], ["Te", 0.5949, 0.9121, 0.1425], ["O", 0.5182, 0.3691, 0.3716], ["O", 0.3387, 0.2322, 0.4513], ["Be", 0.1847, 0.3843, 0.7935], ["Be", 0.9923, 0.7969, 0.5368], ["O", 0.1686, 0.7606, 0.2756], ["Be", 0.1853, 0.854, 0.5691], ["Be", 0.3739, 0.8226, 0.5636], ["Be", 0.2113, 0.7617, 0.4811], ["O", 0.2005, 0.9959, 0.8423], ["Be", 0.3722, 0.4308, 0.6604], ["Be", 0.7726, 0.3821, 0.6079], ["O", 0.0156, 0.3764, 0.3963], ["Be", 0.7542, 0.5873, 0.2987], ["O", 0.2247, 0.8146, 0.4244], ["O", 0.693, 0.6992, 0.4644], ["O", 0.1347, 0.6239, 0.837], ["Be", 0.3133, 0.2058, 0.6077], ["Be", 0.5859, 0.3262, 0.3341], ["O", 0.3011, 0.0251, 0.3055], ["Be", 0.7222, 0.4887, 0.6645], ["O", 0.6793, 0.4698, 0.7267], ["O", 0.4779, 0.7792, 0.7088], ["Be", 0.221, 0.8515, 0.7233], ["Be", 0.3062, 0.5116, 0.3164], ["Be", 0.7323, 0.3918, 0.4789], ["O", 0.8847, 0.7155, 0.401], ["Be", 0.2899, 0.3166, 0.7284], ["O", 0.2436, 0.7419, 0.7035], ["O", 0.8628, 0.5054, 0.6499], ["O", 0.4549, 0.4703, 0.4372], ["O", 0.0442, 0.3393, 0.4986], ["O", 0.7078, 0.721, 0.5722], ["O", 0.7851, 0.324, 0.7238], ["O", 0.3671, 0.8596, 0.3298], ["O", 0.1288, 0.0663, 0.2587], ["O", 0.2213, 0.1751, 0.3529], ["Be", 0.4159, 0.2325, 0.7013], ["O", 0.7825, 0.9252, 0.3303], ["O", 0.5241, 0.4771, 0.5478], ["Be", 0.9294, 0.7535, 0.3447], ["O", 0.1682, 0.1278, 0.6342], ["O", 0.6319, 0.0107, 0.3541], ["Be", 0.667, 0.152, 0.3547], ["Be", 0.3391, 0.1427, 0.4982], ["Be", 0.0476, 0.5074, 0.7955], ["Be", 0.7875, 0.9795, 0.6866], ["Be", 0.6987, 0.0297, 0.7684], ["Be", 0.8326, 0.7823, 0.4375], ["O", 0.422, 0.5735, 0.6531], ["O", 0.4126, 0.0759, 0.4997], ["Be", 0.8031, 0.8289, 0.299], ["Be", 0.767, 0.7531, 0.517], ["O", 0.4356, 0.9704, 0.6783], ["Be", 0.068, 0.9879, 0.8533], ["O", 0.0491, 0.5239, 0.3114], ["Be", 0.323, 0.5968, 0.6217], ["Be", 0.8903, 0.7501, 0.8042], ["Be", 0.1617, 0.3846, 0.5484], ["O", 0.7897, 0.8478, 0.6689], ["Be", 0.2762, 0.8885, 0.3], ["O", 0.7287, 0.9324, 0.744], ["Be", 0.9954, 0.6618, 0.7584], ["Be", 0.5153, 0.8015, 0.4615], ["Be", 0.916, 0.4409, 0.6959], ["O", 0.1009, 0.1179, 0.8908], ["O", 0.4583, 0.8509, 0.4214], ["Be", 0.1436, 0.2565, 0.3586], ["O", 0.6602, 0.9183, 0.4637], ["Be", 0.223, 0.0932, 0.308], ["Be", 0.545, 0.6073, 0.4671], ["O", 0.6449, 0.3356, 0.6475], ["Be", 0.4598, 0.0284, 0.5496], ["O", 0.3522, 0.7439, 0.6178], ["O", 0.9515, 0.7543, 0.6675], ["Be", 0.2352, 0.9455, 0.4249], ["Be", 0.7908, 0.3241, 0.788], ["Be", 0.5859, 0.5247, 0.7087], ["O", 0.7258, 0.4218, 0.5544], ["Be", 0.855, 0.5399, 0.5315], ["Be", 0.6171, 0.5796, 0.5862], ["O", 0.6693, 0.5779, 0.6442], ["O", 0.916, 0.8385, 0.4999], ["O", 0.5688, 0.1434, 0.5818], ["O", 0.5509, 0.9857, 0.7732], ["Be", 0.3439, 0.9964, 0.6437], ["O", 0.3798, 0.0351, 0.4014], ["O", 0.81, 0.1689, 0.7781], ["Be", 0.1135, 0.3941, 0.6603], ["O", 0.9146, 0.6637, 0.5671], ["O", 0.0225, 0.9847, 0.7091], ["Be", 0.0788, 0.4262, 0.3394], ["Be", 0.6529, 0.9109, 0.329], ["O", 0.0597, 0.2805, 0.8209], ["Be", 0.399, 0.8236, 0.6746], ["Be", 0.6543, 0.316, 0.7099], ["Be", 0.4171, 0.9227, 0.8118], ["Be", 0.0476, 0.6505, 0.5551], ["O", 0.178, 0.3884, 0.3229], ["Be", 0.8606, 0.5851, 0.4193], ["O", 0.2533, 0.1369, 0.5467], ["Be", 0.3462, 0.0767, 0.8451], ["O", 0.3319, 0.3425, 0.609], ["Be", 0.6329, 0.9816, 0.5147], ["Be", 0.908, 0.2062, 0.3816], ["Be", 0.916, 0.8461, 0.695], ["O", 0.5031, 0.9222, 0.5385], ["Be", 0.4102, 0.7628, 0.3144], ["O", 0.3301, 0.9535, 0.7707], ["O", 0.1915, 0.3245, 0.4189], ["O", 0.9611, 0.8827, 0.323], ["Be", 0.5437, 0.2601, 0.7952], ["Be", 0.4822, 0.0877, 0.4478], ["O", 0.1121, 0.7177, 0.6139], ["Be", 0.9468, 0.3952, 0.505], ["Be", 0.2617, 0.6537, 0.8093], ["Be", 0.1969, 0.9125, 0.797], ["O", 0.8128, 0.5392, 0.4737], ["O", 0.4145, 0.2136, 0.8244], ["O", 0.8705, 0.8964, 0.2401], ["Be", 0.9005, 0.2454, 0.6343], ["Be", 0.0862, 0.8402, 0.6436], ["O", 0.0854, 0.9019, 0.5848], ["Be", 0.1424, 0.0424, 0.585], ["O", 0.0923, 0.3117, 0.6032], ["O", 0.853, 0.8147, 0.7607], ["Be", 0.4237, 0.0836, 0.3435], ["Be", 0.0085, 0.9771, 0.4646], ["Be", 0.5399, 0.2152, 0.6217], ["O", 0.9016, 0.6423, 0.3043], ["Be", 0.5638, 0.6634, 0.3122], ["O", 0.0443, 0.111, 0.4984], ["Be", 0.1796, 0.2678, 0.633], ["Be", 0.5864, 0.9772, 0.4126], ["O", 0.6146, 0.1067, 0.4401], ["Be", 0.7432, 0.7328, 0.6314], ["Be", 0.7472, 0.4899, 0.7812], ["O", 0.5439, 0.7799, 0.3104], ["O", 0.2868, 0.7194, 0.5166], ["Be", 0.3706, 0.4292, 0.5573], ["Be", 0.1742, 0.6367, 0.2942], ["O", 0.9253, 0.3883, 0.8132], ["O", 0.2129, 0.3474, 0.6876], ["O", 0.9811, 0.5157, 0.5336], ["Be", 0.168, 0.5905, 0.7169], ["O", 0.521, 0.2034, 0.735], ["O", 0.8074, 0.2457, 0.3635], ["O", 0.6749, 0.4358, 0.2924], ["O", 0.9563, 0.8315, 0.8568], ["O", 0.9723, 0.3436, 0.6841], ["Be", 0.4693, 0.4624, 0.373], ["Be", 0.9329, 0.2689, 0.8087], ["O", 0.8869, 0.9393, 0.4226], ["Be", 0.9111, 0.0001, 0.3616], ["O", 0.8631, 0.1378, 0.4445], ["Be", 0.7055, 0.1745, 0.5724], ["O", 0.5637, 0.1899, 0.334], ["Be", 0.4921, 0.3494, 0.4343], ["O", 0.1012, 0.7996, 0.7659], ["Be", 0.9412, 0.5479, 0.33], ["O", 0.6002, 0.6561, 0.7292], ["O", 0.1502, 0.0043, 0.4375], ["Be", 0.3132, 0.2271, 0.792], ["O", 0.1151, 0.7768, 0.5171], ["O", 0.3259, 0.9337, 0.5837], ["O", 0.1838, 0.5442, 0.6579], ["O", 0.0073, 0.0387, 0.8104], ["Be", 0.1834, 0.1966, 0.5143], ["Be", 0.2092, 0.6868, 0.6422], ["Be", 0.3538, 0.8612, 0.3933], ["Be", 0.4865, 0.834, 0.7627], ["O", 0.8266, 0.1172, 0.6707], ["O", 0.9892, 0.1499, 0.3568], ["Be", 0.0613, 0.1625, 0.8386], ["O", 0.7006, 0.6793, 0.3019], ["O", 0.4215, 0.0067, 0.8615], ["O", 0.2786, 0.1725, 0.731], ["O", 0.1953, 0.5204, 0.7759], ["Be", 0.1638, 0.0573, 0.6925], ["Be", 0.7214, 0.7951, 0.7342], ["Be", 0.9557, 0.9631, 0.7619], ["Be", 0.9974, 0.9521, 0.2706], ["O", 0.8219, 0.3292, 0.4675], ["O", 0.739, 0.1132, 0.5276], ["O", 0.4008, 0.167, 0.6407], ["O", 0.8709, 0.6168, 0.7925], ["O", 0.4442, 0.5359, 0.3297], ["O", 0.8187, 0.2836, 0.6008], ["Be", 0.3092, 0.3577, 0.4539], ["O", 0.4428, 0.3888, 0.7032], ["Be", 0.7983, 0.9884, 0.4437], ["O", 0.298, 0.5258, 0.5623], ["Be", 0.9737, 0.1848, 0.4871], ["Be", 0.8739, 0.3677, 0.4003], ["O", 0.876, 0.492, 0.3826], ["Be", 0.8454, 0.2238, 0.7151], ["Be", 0.346, 0.6338, 0.5184], ["Be", 0.4971, 0.6681, 0.6978], ["O", 0.2965, 0.6314, 0.3004], ["O", 0.685, 0.3533, 0.8094], ["O", 0.585, 0.3444, 0.4748], ["Be", 0.936, 0.6462, 0.6289], ["O", 0.3865, 0.7782, 0.8087], ["Be", 0.6022, 0.4128, 0.5285], ["Be", 0.2341, 0.1385, 0.4102], ["O", 0.4647, 0.6686, 0.4848], ["O", 0.2583, 0.3423, 0.5153], ["Be", 0.4657, 0.0361, 0.7337], ["O", 0.0218, 0.5555, 0.7362], ["Be", 0.7526, 0.1754, 0.4691], ["O", 0.2784, 0.3333, 0.7904], ["O", 0.206, 0.9404, 0.6764], ["Be", 0.0993, 0.3636, 0.4378], ["H", 0.1287, 0.1388, 0.2443], ["H", 0.7161, 0.4056, 0.2688], ["H", 0.0835, 0.7426, 0.2684], ["H", 0.8467, 0.9569, 0.2293], ["H", 0.9712, 0.7841, 0.8834], ["H", 0.4599, 0.0135, 0.8955], ["H", 0.1134, 0.6803, 0.8542], ["H", 0.1777, 0.1669, 0.9104]]}, "definitions": "The barrier for holes is the channel's valence edge less the insulator's, and that for electrons is the insulator's conduction edge less the channel's. By our own rule, the glass's valence edge passes over one filled level for every 20 anions, which in oxides usually puts it 0.2 to 0.7 eV under the highest, and with nitrogen can put it further. Its conduction edge passes over up to as many empty levels that are spread over fewer than ten atoms.", "run_times": ["r²SCAN and HSE06 on the channel in our DFT code, 2 runs (3 to 12 atoms): 17 to 235 s each on 16 vCPUs (AMD EPYC, Intel Xeon).", "melt, quench and vibrations of the glass with PET-MAD, 6 runs (152 atoms): 3,662 to 5,825 s each on 4 vCPUs (AMD EPYC).", "r²SCAN relaxation of the glass in our DFT code, 6 runs (152 atoms): 61 to 230 s each on 16 vCPUs (AMD EPYC, Intel Xeon).", "levels of the glass in our DFT code, once with HSE06 and twice with dielectric-dependent PBE0, 6 runs (152 atoms): 126 to 235 s each on 16 vCPUs (AMD EPYC, Intel Xeon).", "melt and quench of the film with PET-MAD, 16 runs (220 atoms): 1,526 to 5,645 s each on 4 vCPUs (AMD EPYC, Intel Xeon).", "relaxation of the sheet on the film with PET-MAD and D3, 16 runs (256 atoms): 835 to 1,435 s each on 4 vCPUs (AMD EPYC).", "r²SCAN+rVV10 relaxation of the stack in our DFT code, 16 runs (256 atoms): 81 to 168 s each on 16 vCPUs (AMD EPYC)."]}